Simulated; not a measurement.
{"formula": "Na2PdO2", "space_group": "Immm", "property": "point defect", "of": {"defect": "C on O's site"}, "method": {"name": "HSE06 supercell at one k-point, with the atoms held where r²SCAN left them after a search in PBEsol, and corrected for its size", "program": "VASP 6.6.1, with our DFT code for the band gap and the permittivities, and pydefect 0.10.1 for the correction"}, "notes": ["Charges from +2 to −2 were calculated, in a supercell of 60 atoms whose images lie 9.5 Å apart. There, at one mean-value k-point, away from Γ, VASP relaxed 14 defect structures with PBEsol, and then, with r²SCAN, the best at each charge that the defect held. A relaxation stops, often at its first step in the second functional, once it is predicted to gain under 4 meV more in the first or 8 meV in the second, and that gain is counted. One that runs out of steps may have up to 50 meV left. The size correction (after Kumagai and Oba) uses a static permittivity of 5.4 to 10.6 by axis.", "Only the nearest neighbours are listed, so longer bonds may be left out.", "In such a compound of Pd, HSE06's gap may be too wide as well as too narrow, and the levels' depths err with it.", "The remaining notes are on the crystal's structure and ground state.", "In our tests on compounds of Rh, Ir, Pd, Pt or Au with oxygen or a halogen, the gap in r²SCAN was typically 30 to 50% narrower than HSE06's, which may itself be too wide."], "caution": "Some of these results are doubtful; see the notes after them.", "values": {"host_band_gap_eV": 3.11, "stable_charges": [2, 1, 0, -1], "transition_levels": [{"charges": "+2/+1", "above_valence_band_eV": 0.1, "below_conduction_band_eV": 3.01}, {"charges": "+1/0", "above_valence_band_eV": 0.69, "below_conduction_band_eV": 2.42}, {"charges": "0/-1", "above_valence_band_eV": 1.93, "below_conduction_band_eV": 1.18}]}, "structure": {"cell": {"a": 3.071, "b": 4.549, "c": 9.63}, "sites": [["Na", "4i", 0, 0, 0.3201], ["Pd", "2a", 0, 0, 0], ["O", "4j", 0.5, 0, 0.14]], "relaxed_in": "r²SCAN", "starting_structure": "a calculated one, made by putting other elements into a structure from the Materials Project or the Crystallography Open Database and relaxing it with the learned potential PET-OMat"}, "ground_state": {"method": "r²SCAN", "program": "our DFT code", "energy_above_hull_meV_per_atom": 0, "magnetic_order": "none"}, "notes_on_the_results": {"notes": ["VASP then ran HSE06 on five of the defect's structures and on the perfect cell, with the atoms held. Those are the states that were stable in r²SCAN or might become so, and the hybrid hasn't tested any other charge. The valence-band top is the perfect cell's highest level, moved by r²SCAN's step from its k-point to the true top, and the gap of 3.1 eV is HSE06's by our DFT code.", "As the Fermi level rises through the gap, the defect's charge goes from +2 to +1, then 0, then −1. (+2/+1) lies 0.10 eV above the valence-band top and 3.01 eV below the conduction-band bottom. (+1/0) lies 0.69 eV above the valence-band top and 2.42 eV below the conduction-band bottom. (0/−1) lies 1.93 eV above the valence-band top and 1.18 eV below the conduction-band bottom.", "Counting from the valence-band top, the study from r²SCAN's energies, in the same gap, has (+1/0) at 0.81 eV; (0/−1) at 1.98 eV.", "At a charge of −1, with one unpaired electron and 48% of the atoms' spin on one C, it has 2 Pd at 1.93 Å and 4 Na at 2.44 to 2.47 Å, where O had 2 Pd at 2.04 Å and 4 Na at 2.31 Å. At a charge of 0, it has 2 Pd at 1.90 Å and 4 Na at 2.46 to 2.54 Å, where O had 2 Pd at 2.04 Å and 4 Na at 2.31 Å. At a charge of +1, with one unpaired electron and 77% of the atoms' spin on one C and two Pd, it has 2 Pd at 1.86 Å and 2 Na at 2.52 Å, where O had 2 Pd at 2.04 Å and 4 Na at 2.31 Å (of which 2 Na are now 2.68 Å away), and lies 0.3 Å off the site. At a charge of +2, it has 1 O at 1.42 Å and 2 Pd at 1.88 Å, where O had 2 Pd at 2.04 Å and 4 Na at 2.31 Å (of which 4 Na are now 2.75 to 3.37 Å away), and lies 1.0 Å off the site.", "At a charge of +2, HSE06 leaves a force of 1.3 eV/Å, net of any in the perfect cell, on an atom, so that state might gain up to some tenths of an eV by relaxing.", "That near the valence-band top, and at so high a charge, (+2/+1) may not lie in the gap at all, given the error of the correction for the cell's size."], "on_the_method": {"known_error": "Only two deep acceptors' levels were checked, which were 0.06 and 0.13 eV deeper than measured."}}, "run_times": {"this_property": ["Our DFT code, r²SCAN single point (5 atoms, 135 k-points): 7 s on 4 vCPUs (Intel Xeon).", "Our DFT code, HSE06 single point with band energies (5 atoms, 135 k-points, bands at 7 k-points): 34 s on 16 vCPUs (Intel Xeon).", "Our DFT code, r²SCAN single point with band energies (5 atoms, 384 k-points, bands at 4 k-points): 8 s on 4 vCPUs (Intel Xeon).", "Our DFT code, r²SCAN DFPT Γ-point phonons, permittivity and Born charges with their ground state (5 atoms, 240 k-points, further k-points of its own for the field's response): 12 s on 16 vCPUs (Intel Xeon).", "pydefect, finite-size charge corrections, 19 runs: 1 to 3 s each on 4 vCPUs (AMD EPYC), summing to 38 s.", "Its runs, timed or not, include those on the perfect crystal, and the semilocal search for the defect's structures."]}}